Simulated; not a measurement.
{"formula": "NdCo2Ge2", "space_group": "I4/mmm", "property": "plasma frequency and Fermi velocity", "method": {"name": "r²SCAN", "program": "Our DFT code and BoltzTraP2 26.3.1", "known_error": "In our tests on 28 metals, its plasma frequencies missed the measured ones by 13% in the median and were mostly too high, most of all in the magnets Fe and FeSn, at 1.7 and 2.6 times the measured."}, "notes": ["BoltzTraP2 interpolated the bands from 558 irreducible k-points. The sums over the Fermi surface are at 300 K, without spin–orbit coupling, averaged over magnetic domains. The plasma frequency is Drude's, unscreened. All electrons are taken to have one mean free path λ, which isn't calculated. Correlations that make electrons heavier are left out.", "These are the figures of the magnetic order that is given, and can change much with that order.", "The remaining notes are on the crystal's structure and ground state.", "Nd is calculated as trivalent, with its 4f electrons held in the core, so their moment and levels are left out. Its PAW file is pslibrary's, regenerated with an added f projector that was set by agreement with VASP.", "r²SCAN can give a metal moments that are too large, or that the real one lacks, and can choose the wrong order."], "caution": "The crystal's structure or ground state is in some doubt; see the notes after the results.", "values": {"plasma_frequency_eV": 3.36, "rms_fermi_velocity_1e5_m_per_s": 3.59, "resistivity_times_mean_free_path_1e-16_ohm_m2": 16.7, "lowest_plasma_frequency_eV": 3.05, "highest_plasma_frequency_eV": 3.89, "resistivity_times_mean_free_path_along_best_axis_1e-16_ohm_m2": 13.0, "resistivity_times_mean_free_path_along_worst_axis_1e-16_ohm_m2": 19.4}, "structure": {"cell": {"a": 4.087, "c": 9.97}, "sites": [["Nd", "2a", 0, 0, 0], ["Co", "4d", 0, 0.5, 0.25], ["Ge", "4e", 0, 0, 0.3656]], "relaxed_in": "r²SCAN", "starting_structure": "a calculated one from the Materials Project"}, "ground_state": {"method": "r²SCAN", "program": "our DFT code", "energy_above_hull_meV_per_atom": 0, "magnetic_order_without_4f_moments": "antiferromagnetic"}, "notes_on_the_results": {"notes": ["The plasma frequency is 3.05 eV in the ab plane and 3.89 along c, with a root mean square of 3.36. On their own k-mesh, these sums have 0.56 states per eV and atom at the Fermi level.", "The resistivity times λ is 19.4 × 10⁻¹⁶ Ω m² in the ab plane and 13.0 along c, with a harmonic mean of 16.7.", "The remaining notes are on the crystal's structure and ground state.", "In its magnetic order, a distortion strains the crystal by up to 1.1%, which is averaged out in the structure that is given."]}, "run_times": {"this_property": ["Our DFT code, r²SCAN single point with band energies, 5 runs (10 atoms, 800 k-points, spin-polarised): from 26 s (bands at 84 k-points) to 54 s (bands at 320 k-points) on 16 vCPUs (AMD EPYC), summing to 3.2 min.", "BoltzTraP2, band interpolation and Boltzmann transport, 3 runs (10 atoms): from 5 s (10 bands, 84 irreducible k-points) to 6 s (12 bands, 558 irreducible k-points) on 4 vCPUs (Intel Xeon), summing to 17 s.", "Together these used 52 vCPU-minutes."]}}